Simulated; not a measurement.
{"formula": "K2AgVSe4", "space_group": "Fddd", "property": "relaxed structure and formation energy", "method": {"name": "r²SCAN+rVV10", "program": "dft", "known_error": "On compounds with a large volume per atom in our tests, it missed measured formation enthalpies by 0.06 eV per atom and volumes by 1.7% on average. Its competing phases and elements may have used any of our builds. Put on one zero, their energies agreed within 0.13 meV per atom in nine of ten, but about one magnetic run in fifty ended in another state."}, "notes": ["A learned potential took the relaxation's first steps, and DFT finished it. No distortion of lower symmetry was looked for, except any that an order of spins or orbitals brings, so the crystal may be unstable against one.", "The hull is built from a list of measured and predicted phases of these elements, in the same method. Most of those were relaxed by a learned potential and then loosely by DFT, which in a few left the potential's cell as it was.", "In our tests the cohesive energies of 22 transition metals missed by 0.4 eV per atom on average, and a compound carries its elements' errors in proportion.", "The formation energy is relative to bcc K, fcc Ag, bcc V and trigonal Se.", "r²SCAN+rVV10 puts Cu's and Ag's filled d levels too high, so such a compound's gap is typically 0.6 to 1.1 eV too narrow, and can close."], "structure": {"origin_choice": 2, "cell": {"a": 5.949, "b": 13.206, "c": 22.789}, "sites": [["K", "16g", 0.125, 0.125, 0.4416], ["Ag", "8a", 0.125, 0.125, 0.125], ["V", "8b", 0.125, 0.125, 0.625], ["Se", "32h", 0.0833, 0.2708, 0.935]], "relaxed_in": "r²SCAN+rVV10", "before_relaxation": {"source": "a measured one from the Crystallography Open Database", "space_group": "Fddd", "origin_choice": 2, "cell": {"a": 5.972, "b": 13.302, "c": 23.099}, "sites": [["K", "16g", 0.125, 0.125, 0.443], ["Ag", "8a", 0.125, 0.125, 0.125], ["V", "8b", 0.125, 0.125, 0.625], ["Se", "32h", 0.0838, 0.271, 0.9352]]}}, "values": {"formation_energy_eV_per_atom": -0.989, "energy_above_hull_meV_per_atom": 0, "cohesive_energy_eV_per_atom": 3.58, "band_gap_eV": 1.22, "gap_is_direct": false, "least_direct_gap_eV": 1.3, "density_g_per_cm3": 4.1, "volume_Å3_per_atom": 27.97, "magnetic_order": "none", "dimensions_of_bonding": 3, "is_polar": false, "nearest_neighbours_Å": {"V–Se": 2.3, "Ag–Se": 2.6, "K–Se": 3.34}, "neighbours": {"K": "8 Se at 3.34 to 3.76 Å", "Ag": "4 Se at 2.60 Å and 2 V at 2.97 Å [AgSe₄ tetrahedron, angles 96 to 117°]", "V": "4 Se at 2.30 Å and 2 Ag at 2.97 Å [VSe₄ tetrahedron, angles 107 to 115°]", "Se": "1 V at 2.30 Å, 1 Ag at 2.60 Å (V–Se–Ag 74°) and 4 K at 3.34 to 3.76 Å"}, "shortest_distances_of_other_pairs_Å": {"K–Ag": 3.93, "K–V": 3.93}, "lowest_mixture_of_other_formulas": [{"formula": "K3VSe4", "space_group": "Pnma", "share_of_atoms": 0.667, "formation_energy_eV_per_atom": -1.254, "structure_is_from": "Alexandria"}, {"formula": "Ag2Se", "space_group": "P2_12_12_1", "share_of_atoms": 0.15, "formation_energy_eV_per_atom": -0.125, "structure_is_from": "the Materials Project"}, {"formula": "V5Se8", "space_group": "C2/m", "share_of_atoms": 0.108, "formation_energy_eV_per_atom": -0.987, "structure_is_from": "the Materials Project"}, {"formula": "AgSe2", "space_group": "Pa-3", "share_of_atoms": 0.075, "formation_energy_eV_per_atom": -0.088, "structure_is_by_analogy": true}], "energy_above_that_mixture_meV_per_atom": -21}, "measured": ["Measured at an unlisted temperature: a = 5.972 Å, b = 13.302 Å and c = 23.099 Å (Tillinski et al., Zeitschrift für anorganische und allgemeine Chemie, 1998; COD 1509427). The relaxed volume is 2.4% smaller. In the measured cell, the relaxed fractional coordinates put every atom within 0.04 Å of its measured place.", "Measured: volume 28.67 Å³/atom (diffraction)."], "notes_on_the_results": {"notes": ["Through its 4 Se, Ag shares edges with 2 V. Through its 4 Se, V shares edges with 2 Ag. That count leaves out K.", "No other structure of this formula was found to lie lower.", "The relaxed crystal is itself among the listed phases, one from the Materials Project, and the Materials Project or the COD lists a sample in its space group.", "No moments survive from a start with parallel spins.", "The band gap is indirect, from a point near k = (0.49, 0, 0) to Γ. The least direct gap lies at a point near k = (0.49, 0, 0). Here k is in the reciprocal axes of the conventional cell."]}, "run_times": {"relaxation_and_ground_state": ["r²SCAN+rVV10 single point (16 atoms, 20 k-points, spin-polarised): 33 s on 4 vCPUs (AMD EPYC).", "r²SCAN+rVV10 single point (16 atoms, 120 k-points): 15 s on 16 vCPUs (AMD EPYC).", "r²SCAN+rVV10 relaxation (16 atoms, 20 k-points, 5 steps): 12 s on 16 vCPUs (AMD EPYC).", "r²SCAN+rVV10 single point with band energies, 3 runs (16 atoms, 20 k-points): from 8 s (bands at 30 k-points) to 13 s (bands at 42 k-points) on 16 vCPUs (AMD EPYC), summing to 32 s.", "Together these used 18 vCPU-minutes."]}}